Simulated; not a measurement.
{"formula": "ZnS", "space_group": "R3m", "property": "electric field gradients and quadrupole couplings", "method": {"name": "r²SCAN", "program": "dft", "known_error": "In our tests on 74 crystals, 83 quadrupole couplings of various elements lay typically 10% from the measured ones, and within 25% four times in five, though small ones can be far off."}, "notes": ["The gradients are for atoms at rest. Vzz is the tensor's principal value of largest size. A coupling is the size of eQVzz/h, for the isotope's tabulated quadrupole moment Q (Stone, IAEA, INDC(NDS)-0833, 2021). A site's number counts its element's sites in the structure's order.", "The remaining notes are on the crystal's structure and ground state.", "The gap in r²SCAN is typically 20 to 30% too narrow, by our tests."], "values": {"sites": {"Zn1": {"Vzz_1e21_V_per_m2": 0.046, "asymmetry": 0.0, "Vzz_axis": "along c (towards a neighbouring S)", "isotope": "67Zn", "quadrupole_coupling_size_MHz": 0.136, "highest_NQR_line_MHz": 0.041}, "Zn2": {"Vzz_1e21_V_per_m2": 0.063, "asymmetry": 0.0, "Vzz_axis": "along c (towards a neighbouring S)", "isotope": "67Zn", "quadrupole_coupling_size_MHz": 0.184, "highest_NQR_line_MHz": 0.055}, "Zn3": {"Vzz_1e21_V_per_m2": 0.03, "asymmetry": 0.0, "Vzz_axis": "along c (towards a neighbouring S)", "isotope": "67Zn", "quadrupole_coupling_size_MHz": 0.089, "highest_NQR_line_MHz": 0.027}, "Zn4": {"Vzz_1e21_V_per_m2": 0.046, "asymmetry": 0.0, "Vzz_axis": "along c (towards a neighbouring S)", "isotope": "67Zn", "quadrupole_coupling_size_MHz": 0.135, "highest_NQR_line_MHz": 0.041}, "Zn5": {"Vzz_1e21_V_per_m2": 0.032, "asymmetry": 0.0, "Vzz_axis": "along c (towards a neighbouring S)", "isotope": "67Zn", "quadrupole_coupling_size_MHz": 0.094, "highest_NQR_line_MHz": 0.028}, "Zn6": {"Vzz_1e21_V_per_m2": 0.045, "asymmetry": 0.0, "Vzz_axis": "along c (towards a neighbouring S)", "isotope": "67Zn", "quadrupole_coupling_size_MHz": 0.132, "highest_NQR_line_MHz": 0.04}, "Zn7": {"Vzz_1e21_V_per_m2": 0.029, "asymmetry": 0.0, "Vzz_axis": "along c (towards a neighbouring S)", "isotope": "67Zn", "quadrupole_coupling_size_MHz": 0.086, "highest_NQR_line_MHz": 0.026}, "Zn8": {"Vzz_1e21_V_per_m2": 0.015, "asymmetry": 0.0, "Vzz_axis": "along c (towards a neighbouring S)", "isotope": "67Zn", "quadrupole_coupling_size_MHz": 0.043, "highest_NQR_line_MHz": 0.013}, "Zn9": {"Vzz_1e21_V_per_m2": -0.072, "asymmetry": 0.0, "Vzz_axis": "along c (towards a neighbouring S)", "isotope": "67Zn", "quadrupole_coupling_size_MHz": 0.211, "highest_NQR_line_MHz": 0.063}, "Zn10": {"Vzz_1e21_V_per_m2": 0.014, "asymmetry": 0.0, "Vzz_axis": "along c (towards a neighbouring S)", "isotope": "67Zn", "quadrupole_coupling_size_MHz": 0.042, "highest_NQR_line_MHz": 0.012}, "Zn11": {"Vzz_1e21_V_per_m2": 0.013, "asymmetry": 0.0, "Vzz_axis": "along c (towards a neighbouring S)", "isotope": "67Zn", "quadrupole_coupling_size_MHz": 0.039, "highest_NQR_line_MHz": 0.012}, "Zn12": {"Vzz_1e21_V_per_m2": -0.071, "asymmetry": 0.0, "Vzz_axis": "along c (towards a neighbouring S)", "isotope": "67Zn", "quadrupole_coupling_size_MHz": 0.211, "highest_NQR_line_MHz": 0.063}, "Zn13": {"Vzz_1e21_V_per_m2": 0.012, "asymmetry": 0.0, "Vzz_axis": "along c (towards a neighbouring S)", "isotope": "67Zn", "quadrupole_coupling_size_MHz": 0.036, "highest_NQR_line_MHz": 0.011}, "Zn14": {"Vzz_1e21_V_per_m2": -0.069, "asymmetry": 0.0, "Vzz_axis": "along c (towards a neighbouring S)", "isotope": "67Zn", "quadrupole_coupling_size_MHz": 0.204, "highest_NQR_line_MHz": 0.061}, "Zn15": {"Vzz_1e21_V_per_m2": 0.011, "asymmetry": 0.0, "Vzz_axis": "along c (towards a neighbouring S)", "isotope": "67Zn", "quadrupole_coupling_size_MHz": 0.034, "highest_NQR_line_MHz": 0.01}, "Zn16": {"Vzz_1e21_V_per_m2": -0.07, "asymmetry": 0.0, "Vzz_axis": "along c (towards a neighbouring S)", "isotope": "67Zn", "quadrupole_coupling_size_MHz": 0.207, "highest_NQR_line_MHz": 0.062}, "Zn17": {"Vzz_1e21_V_per_m2": 0.016, "asymmetry": 0.0, "Vzz_axis": "along c (towards a neighbouring S)", "isotope": "67Zn", "quadrupole_coupling_size_MHz": 0.047, "highest_NQR_line_MHz": 0.014}, "Zn18": {"Vzz_1e21_V_per_m2": 0.011, "asymmetry": 0.0, "Vzz_axis": "along c (towards a neighbouring S)", "isotope": "67Zn", "quadrupole_coupling_size_MHz": 0.033, "highest_NQR_line_MHz": 0.01}, "S1": {"Vzz_1e21_V_per_m2": 0.092, "asymmetry": 0.0, "isotope": "33S", "quadrupole_coupling_size_MHz": 0.154, "highest_NQR_line_MHz": 0.077}, "S2": {"Vzz_1e21_V_per_m2": 0.081, "asymmetry": 0.0, "isotope": "33S", "quadrupole_coupling_size_MHz": 0.136, "highest_NQR_line_MHz": 0.068}, "S3": {"Vzz_1e21_V_per_m2": 0.018, "asymmetry": 0.0, "isotope": "33S", "quadrupole_coupling_size_MHz": 0.03, "highest_NQR_line_MHz": 0.015}, "S4": {"Vzz_1e21_V_per_m2": 0.083, "asymmetry": 0.0, "isotope": "33S", "quadrupole_coupling_size_MHz": 0.139, "highest_NQR_line_MHz": 0.07}, "S5": {"Vzz_1e21_V_per_m2": 0.017, "asymmetry": 0.0, "isotope": "33S", "quadrupole_coupling_size_MHz": 0.029, "highest_NQR_line_MHz": 0.014}, "S6": {"Vzz_1e21_V_per_m2": 0.083, "asymmetry": 0.0, "isotope": "33S", "quadrupole_coupling_size_MHz": 0.139, "highest_NQR_line_MHz": 0.07}, "S7": {"Vzz_1e21_V_per_m2": 0.009, "asymmetry": 0.0, "isotope": "33S", "quadrupole_coupling_size_MHz": 0.015, "highest_NQR_line_MHz": 0.008}, "S8": {"Vzz_1e21_V_per_m2": 0.2, "asymmetry": 0.0, "isotope": "33S", "quadrupole_coupling_size_MHz": 0.344, "highest_NQR_line_MHz": 0.172}, "S9": {"Vzz_1e21_V_per_m2": 0.008, "asymmetry": 0.0, "isotope": "33S", "quadrupole_coupling_size_MHz": 0.014, "highest_NQR_line_MHz": 0.007}, "S10": {"Vzz_1e21_V_per_m2": 0.008, "asymmetry": 0.0, "isotope": "33S", "quadrupole_coupling_size_MHz": 0.014, "highest_NQR_line_MHz": 0.007}, "S11": {"Vzz_1e21_V_per_m2": 0.2, "asymmetry": 0.0, "isotope": "33S", "quadrupole_coupling_size_MHz": 0.344, "highest_NQR_line_MHz": 0.172}, "S12": {"Vzz_1e21_V_per_m2": 0.008, "asymmetry": 0.0, "isotope": "33S", "quadrupole_coupling_size_MHz": 0.014, "highest_NQR_line_MHz": 0.007}, "S13": {"Vzz_1e21_V_per_m2": 0.21, "asymmetry": 0.0, "isotope": "33S", "quadrupole_coupling_size_MHz": 0.345, "highest_NQR_line_MHz": 0.173}, "S14": {"Vzz_1e21_V_per_m2": 0.008, "asymmetry": 0.0, "isotope": "33S", "quadrupole_coupling_size_MHz": 0.013, "highest_NQR_line_MHz": 0.007}, "S15": {"Vzz_1e21_V_per_m2": 0.21, "asymmetry": 0.0, "isotope": "33S", "quadrupole_coupling_size_MHz": 0.344, "highest_NQR_line_MHz": 0.172}, "S16": {"Vzz_1e21_V_per_m2": 0.009, "asymmetry": 0.0, "isotope": "33S", "quadrupole_coupling_size_MHz": 0.016, "highest_NQR_line_MHz": 0.008}, "S17": {"Vzz_1e21_V_per_m2": 0.009, "asymmetry": 0.0, "isotope": "33S", "quadrupole_coupling_size_MHz": 0.015, "highest_NQR_line_MHz": 0.008}, "S18": {"Vzz_1e21_V_per_m2": 0.017, "asymmetry": 0.0, "isotope": "33S", "quadrupole_coupling_size_MHz": 0.028, "highest_NQR_line_MHz": 0.014}}}, "structure": {"cell": {"a": 3.81, "c": 168.144}, "sites": [["Zn", "3a", 0, 0, 0], ["Zn", "3a", 0, 0, 0.0371], ["Zn", "3a", 0, 0, 0.0741], ["Zn", "3a", 0, 0, 0.1297], ["Zn", "3a", 0, 0, 0.1667], ["Zn", "3a", 0, 0, 0.2222], ["Zn", "3a", 0, 0, 0.2593], ["Zn", "3a", 0, 0, 0.3148], ["Zn", "3a", 0, 0, 0.3889], ["Zn", "3a", 0, 0, 0.4445], ["Zn", "3a", 0, 0, 0.5186], ["Zn", "3a", 0, 0, 0.5741], ["Zn", "3a", 0, 0, 0.6297], ["Zn", "3a", 0, 0, 0.6852], ["Zn", "3a", 0, 0, 0.7593], ["Zn", "3a", 0, 0, 0.8149], ["Zn", "3a", 0, 0, 0.8704], ["Zn", "3a", 0, 0, 0.9445], ["S", "3a", 0, 0, 0.0232], ["S", "3a", 0, 0, 0.0603], ["S", "3a", 0, 0, 0.1158], ["S", "3a", 0, 0, 0.1528], ["S", "3a", 0, 0, 0.2084], ["S", "3a", 0, 0, 0.2454], ["S", "3a", 0, 0, 0.301], ["S", "3a", 0, 0, 0.375], ["S", "3a", 0, 0, 0.4306], ["S", "3a", 0, 0, 0.5047], ["S", "3a", 0, 0, 0.5602], ["S", "3a", 0, 0, 0.6158], ["S", "3a", 0, 0, 0.6713], ["S", "3a", 0, 0, 0.7454], ["S", "3a", 0, 0, 0.801], ["S", "3a", 0, 0, 0.8565], ["S", "3a", 0, 0, 0.9306], ["S", "3a", 0, 0, 0.9861]], "relaxed_in": "r²SCAN", "starting_structure": "a calculated one from the Materials Project"}, "ground_state": {"method": "r²SCAN", "program": "dft", "energy_above_hull_meV_per_atom": 0, "magnetic_order": "none"}, "run_times": {"this_property": ["r²SCAN single point with electric field gradients (36 atoms, 100 k-points): 68 s on 16 vCPUs (Intel Xeon)."]}}